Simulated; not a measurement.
{"material": "amorphous As₄₃Sb₁₈Se₃₉", "nominal_atomic_percent": {"As": 43.0, "Sb": 18.0, "Se": 39.0}, "how_its_cells_were_made": "A learned potential (a NEP) cooled 6 melts of about 100 atoms (starting temperature 1200 K) at 0.7 K/ps, under 0.3 GPa, and another, PET-MAD, annealed them. VASP, in r²SCAN+rVV10 without spin, then relaxed each glass's atoms and volume at 0 K. The melts were cooled under a load, which was chosen to bring six trial glasses near their measured densities. So fast a quench leaves more disorder than a real glass has, and the composition may really crystallise or unmix.", "cell": "Number 1 of 6. One cell's values scatter about the glass's.", "atoms_in_the_cell": {"As": 42, "Sb": 18, "Se": 38}, "structure": {"method": "A learned potential's quench, last relaxed in r²SCAN+rVV10 by our DFT code.", "cubic_cell_side_angstrom": 14.193, "positions_angstrom": {"As": [[1.17, 3.76, 8.06], [7.59, 6.55, 0.03], [3.57, 11.37, 3.54], [7.79, 8.9, 4.04], [11.55, 4.6, 9.56], [11.29, 2.09, 1.19], [1.43, 12.56, 11.71], [13.21, 13.67, 1.52], [3.46, 4.03, 7.19], [10.56, 4.98, 13.46], [1.37, 9.13, 8.91], [9.02, 0.55, 4.97], [0.19, 5.98, 7.56], [1.96, 13.58, 13.92], [3.65, 1.9, 6.02], [7.83, 10.31, 0.24], [2.39, 7.01, 8.02], [7.94, 12.47, 5.14], [7.59, 12.12, 7.56], [6.25, 6.93, 3.48], [5.86, 13.78, 5.3], [9.21, 3.28, 0.62], [13.73, 7.48, 1.44], [0.02, 1.03, 14.01], [6.53, 10.37, 2.39], [5.28, 12.57, 10.9], [3.43, 11.04, 11.54], [5.77, 7.48, 9.07], [10.08, 6.4, 2.51], [9.78, 12.32, 2.16], [11.37, 12.65, 0.24], [1.3, 5.54, 13.53], [3.22, 7.02, 14.06], [5.19, 8.4, 1.8], [12.63, 3.88, 0.08], [0.67, 11.86, 1.08], [4.11, 0.49, 11.8], [3.54, 4.95, 4.9], [10.72, 0.62, 13.42], [12.37, 5.44, 2.01], [2.87, 5.7, 10.09], [6.67, 8.59, 13.13]], "Sb": [[12.52, 7.73, 13.14], [12.49, 9.92, 9.82], [12.23, 8.36, 5.21], [8.93, 7.67, 12.12], [12.98, 4.06, 4.42], [6.62, 12.53, 13.27], [1.41, 1.28, 4.61], [6.96, 2.86, 12.51], [11.84, 12.19, 3.92], [4.16, 3.25, 1.13], [0.0, 12.02, 6.66], [8.9, 9.87, 8.3], [5.09, 13.27, 2.36], [6.15, 0.84, 7.79], [4.25, 11.76, 6.14], [5.48, 3.12, 4.51], [8.65, 5.71, 7.8], [2.83, 8.59, 2.96]], "Se": [[9.99, 3.49, 8.09], [11.36, 0.15, 5.25], [10.37, 8.83, 14.03], [10.11, 10.71, 10.51], [5.16, 2.34, 10.64], [4.44, 11.81, 0.25], [4.26, 7.5, 10.94], [0.58, 3.1, 2.85], [2.52, 3.44, 13.25], [5.87, 1.48, 0.25], [6.89, 3.16, 6.74], [2.15, 0.28, 10.44], [8.58, 0.03, 8.3], [10.43, 6.44, 4.92], [2.23, 13.4, 6.87], [8.88, 4.31, 2.76], [10.72, 10.51, 5.64], [6.72, 9.57, 9.75], [6.58, 9.66, 5.93], [3.17, 10.67, 9.14], [0.35, 6.06, 5.13], [0.8, 6.14, 11.24], [13.36, 12.27, 9.09], [2.82, 6.01, 2.03], [3.13, 0.97, 2.28], [1.39, 12.31, 3.38], [5.85, 5.11, 13.3], [7.24, 5.74, 10.0], [13.59, 9.95, 12.2], [12.74, 0.63, 12.15], [2.01, 9.1, 0.39], [10.07, 3.85, 11.37], [10.82, 6.8, 8.85], [8.84, 0.33, 2.56], [14.01, 2.4, 6.64], [4.59, 7.15, 5.25], [1.03, 9.63, 6.57], [12.33, 9.06, 2.68]]}}, "density": {"method": "The volume that VASP's r²SCAN+rVV10 gave after the learned potential's quench.", "known_error": "It was about 4% under the measured density in 32 chalcogenide glasses and films.", "g_per_cm3": 4.84}, "thermal_conductivity": {"method": "Calculated by the harmonic theory of Allen and Feldman, in r²SCAN+rVV10 without spin, by our plane-wave PAW DFT code. That relaxed the cell's atoms again at its volume, to 0.003 eV/Å, and found its force constants by perturbation theory, at 300 eV and Γ. They were interpolated to 4×4×4 wavevectors, with the long-ranged forces of the Born charges. A mode's diffusivity sums its couplings to the others by the heat flux, and we gave that sum's delta function a Gaussian's standard deviation of 0.39 meV, which is four spacings of the lower half of the modes. The modes have Bose–Einstein statistics, and the structure is frozen at every temperature. Anharmonicity, the long free paths of sound waves, any electrons' heat and a film's interfaces are left out.", "known_error": "It usually reads low, and it failed its check on changes. For about 35 chalcogenide glasses and films at room temperature, it gave a median of about 0.75 of the measured value, and 0.6 to 1.15 for eight in ten. Most bulk selenides read about 0.7, as did Ge₂Sb₂Te₅, the best-measured film, while one laboratory's films and two Te-rich glasses mostly read high. It followed the changes among bulk Ge–Ga–Se glasses, but among like tellurides it did worse than assuming none. Other temperatures are unchecked, and many such glasses soften or crystallise below 600 K.", "at_300_k_w_per_m_k": 0.149, "along_x_y_and_z_at_300_k_w_per_m_k": [0.147, 0.162, 0.138], "by_temperature_w_per_m_k": {"100 K": 0.135, "150 K": 0.143, "200 K": 0.146, "250 K": 0.148, "300 K": 0.149, "400 K": 0.15, "500 K": 0.151, "600 K": 0.151}}, "dielectric_response": {"method": "Perturbation theory in r²SCAN+rVV10 by our DFT code, on one shifted k-point, with the ions' part from the harmonic modes at Γ. One soft mode can dominate that part in a cell.", "known_error": "These weren't checked against measurements, and defect levels in a quenched cell's gap can inflate them. In 99 chalcogenide cells the electronic constant was a median 6% above that of a method in VASP, and the static one 9%. In this cell, the program warned that the k-points may be too few for this response.", "electronic_dielectric_constant": 11.7, "static_dielectric_constant": 19.0, "mean_born_charges_e": {"As": 0.41, "Sb": 2.63, "Se": -1.7}}, "run_times": ["r²SCAN+rVV10 relaxation, perturbation theory with a field and Allen–Feldman sums in our DFT code (98 atoms): 938 s on 16 vCPUs (AMD EPYC)."]}